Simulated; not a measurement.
{"formula": "HfWMn4", "space_group": "F-43m", "property": "relaxed structure and formation energy", "method": {"name": "r²SCAN", "program": "dft", "known_error": "On magnetic metals in our tests, it missed measured formation enthalpies by 0.08 eV per atom and volumes by 2% on average. Its competing phases and elements may have used any of our builds. Put on one zero, their energies agreed within 0.13 meV per atom in nine of ten, but about one magnetic run in fifty ended in another state."}, "notes": ["A learned potential took the relaxation's first steps, and DFT finished it. No distortion of lower symmetry was looked for, except any that an order of spins or orbitals brings, so the crystal may be unstable against one.", "The values with spin–orbit coupling rest on a further run, with no atom moved and the spins started along c. All the others leave it out.", "The hull is built from a list of measured and predicted phases of these elements, in the same method. Most of those were relaxed by a learned potential and then loosely by DFT, which in a few left the potential's cell as it was.", "In our tests the cohesive energies of 22 transition metals missed by 0.4 eV per atom on average, and a compound carries its elements' errors in proportion.", "The states at the Fermi level are averaged over about 0.1 eV.", "The formation energy is relative to hcp Hf, bcc W and antiferromagnetic δ-Mn (lower in r²SCAN than its usual form).", "Our list of phases has no other structure of this formula, so none was compared.", "r²SCAN can give a metal moments that are too large, or that the real one lacks, and can choose the wrong order."], "caution": "Some of these results are doubtful; see the notes after them.", "values": {"formation_energy_eV_per_atom": 0.02, "energy_above_hull_meV_per_atom": 116, "cohesive_energy_eV_per_atom": 4.52, "band_gap_eV": 0.0, "states_at_fermi_level_per_eV_per_atom": 0.7, "unenhanced_sommerfeld_coefficient_mJ_per_K2_per_mol_of_atoms": 1.65, "density_g_per_cm3": 11.0, "volume_Å3_per_atom": 14.65, "magnetic_order": "antiferromagnetic", "kind_of_order_is_decided_in_this_method": true, "net_moment_μB_per_formula_unit": 0.0, "formation_energy_with_spin_orbit_eV_per_atom": 0.022, "band_gap_with_spin_orbit_eV": 0.0, "states_at_fermi_level_with_spin_orbit_per_eV_per_atom": 0.77, "dimensions_of_bonding": 3, "is_polar": false, "nearest_neighbours_Å": {"Mn–Mn": 2.49, "Hf–Mn": 2.93, "W–Mn": 2.93}, "neighbours": {"Hf": "12 Mn at 2.93 Å and 4 W at 3.06 Å", "W": "12 Mn at 2.93 Å and 4 Hf at 3.06 Å", "Mn": "6 Mn (3 at 2.49 and 3 at 2.50 Å), 3 W at 2.93 Å and 3 Hf at 2.93 Å [icosahedron]"}, "lowest_mixture_of_other_formulas": [{"formula": "HfMn2", "space_group": "P6_3/mmc", "share_of_atoms": 0.5, "formation_energy_eV_per_atom": -0.192, "structure_is_from": "the Materials Project"}, {"formula": "Mn", "share_of_atoms": 0.333}, {"formula": "W", "share_of_atoms": 0.167}], "energy_above_that_mixture_meV_per_atom": 116}, "structure": {"cell": {"a": 7.058}, "sites": [["Hf", "4a", 0, 0, 0], ["W", "4c", 0.25, 0.25, 0.25], ["Mn", "16e", 0.6248, 0.6248, 0.6248]], "relaxed_in": "r²SCAN", "before_relaxation": {"source": "a calculated one from the Alexandria database", "space_group": "F-43m", "cell": {"a": 6.848}, "sites": [["Hf", "4a", 0, 0, 0], ["W", "4c", 0.25, 0.25, 0.25], ["Mn", "16e", 0.6249, 0.6249, 0.6249]]}}, "notes_on_the_results": {"notes": ["In its magnetic order, a distortion strains the crystal by up to 1.1% and shifts atoms by up to 0.04 Å, which is averaged out in the structure that is given."]}, "run_times": {"relaxation_and_ground_state": ["The learned potential PET-OMat, first guess at the structure, which DFT may not use (6 atoms): 11 s on 4 vCPUs (AMD EPYC).", "r²SCAN single point, 5 runs (6 atoms, spin-polarised): from 16 s to 1.7 min (both of those: 432 k-points, light settings) on 4 vCPUs, summing to 3.2 min.", "r²SCAN relaxation (6 atoms, 8×8×8 k-mesh, spin-polarised, 6 steps): 22 s on 4 vCPUs (Intel Xeon).", "r²SCAN relaxation, 4 runs (12 atoms, spin-polarised): from 22 s (256 k-points, 6 steps) to 56 s (256 k-points, 7 steps) on 16 vCPUs (Intel Xeon), summing to 2.7 min.", "r²SCAN single point, 25 runs: from 5 s (6 atoms, 432 k-points, spin-polarised, light settings) to 67 s (12 atoms, 216 k-points, spin-polarised, light settings) on 4 vCPUs, summing to 10 min.", "r²SCAN single point, 4 runs (12 atoms, spin-polarised): from 9 s (216 k-points, light settings) to 46 s (500 k-points) on 16 vCPUs, summing to 85 s.", "r²SCAN single point with band energies (12 atoms, 500 k-points, bands at 215 k-points, spin-polarised): 79 s on 16 vCPUs (Intel Xeon).", "r²SCAN single point with density of states (12 atoms, 108 k-points, 864-point k-mesh for the density of states, spin-polarised): 40 s on 16 vCPUs (Intel Xeon).", "r²SCAN+SOC single point with density of states (12 atoms, 108 k-points, 864-point k-mesh for the density of states): 64 s on 16 vCPUs (Intel Xeon).", "Together these used 2.8 vCPU-hours."]}}